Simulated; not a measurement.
{"formula": "GaZrSbO6", "space_group": "P4_2nm", "property": "electronic permittivity and Born charges", "method": {"name": "HSE06 perturbation theory, with the ions held, on the structure from r²SCAN", "program": "dft", "known_error": "In our tests of HSE06 on 19 crystals without moments, the electronic permittivity was typically 2% from the measured one, and at worst 35% too low."}, "notes": ["The indices and the reflectance, at normal incidence, hold well below the gap and above the vibrations, and the polarisability is by Clausius and Mossotti's relation. A single permittivity is a mean over directions, and the single index and the reflectance follow from the mean electronic permittivity. The principal indices are listed lowest first, and the birefringence is their spread.", "Tensors have x along a and y in the plane of a and b, and a Born tensor is that of the atom at its site's listed position, with a row for each direction of the field. An element's sites are numbered in the structure's order.", "The structure's stability wasn't tested in HSE06.", "The values leave out spin–orbit coupling.", "The remaining notes are on the crystal's structure and ground state.", "The gap in r²SCAN is typically 20 to 30% too narrow, by our tests."], "values": {"electronic_permittivity": 4.04, "refractive_index": 2.01, "principal_refractive_indices": [1.973, 1.973, 2.084], "birefringence": 0.111, "reflectance_below_the_gap": 0.113, "electronic_polarisability_Å3_per_formula_unit": 12.4, "electronic_permittivity_tensor": [[3.89, 0, 0], [0, 3.89, 0], [0, 0, 4.34]], "born_charges_e": [{"site": "Ga", "mean": 3.59, "tensor": [[3.5, -0.4, 0], [-0.4, 3.5, 0], [0, 0, 3.79]]}, {"site": "Zr", "mean": 5.52, "tensor": [[5.23, -0.5, 0], [-0.5, 5.23, 0], [0, 0, 6.1]]}, {"site": "Sb", "mean": 5.03, "tensor": [[4.94, -0.56, 0], [-0.56, 4.94, 0], [0, 0, 5.21]]}, {"site": "O1", "mean": -2.37, "tensor": [[-2.46, -1.04, -0.13], [-1.04, -2.46, -0.13], [-0.1, -0.1, -2.2]]}, {"site": "O2", "mean": -2.31, "tensor": [[-2.06, -0.74, -0.14], [-0.74, -2.06, -0.14], [-0.2, -0.2, -2.82]]}, {"site": "O3", "mean": -2.39, "tensor": [[-2.31, -0.97, 0.28], [-0.97, -2.31, 0.28], [0.37, 0.37, -2.53]]}]}, "structure": {"cell": {"a": 4.706, "c": 9.338}, "sites": [["Ga", "2a", 0, 0, 0], ["Zr", "2a", 0, 0, 0.3316], ["Sb", "2a", 0, 0, 0.6668], ["O", "4c", 0.1866, 0.1866, 0.8327], ["O", "4c", 0.1992, 0.1992, 0.5075], ["O", "4c", 0.2007, 0.2007, 0.161]], "relaxed_in": "r²SCAN", "starting_structure": "a calculated one from the Alexandria database"}, "ground_state": {"method": "r²SCAN", "program": "dft", "energy_above_hull_meV_per_atom": 49, "magnetic_order": "none"}, "run_times": {"this_property": ["HSE06 single point (18 atoms, 18 k-points): 14 s on 16 vCPUs (AMD EPYC).", "HSE06 DFPT permittivity and Born charges with their ground state (18 atoms, 18 k-points, further k-points of its own for the field's response): 47 s on 16 vCPUs (AMD EPYC).", "Together these used 16 vCPU-minutes."]}}